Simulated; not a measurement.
{"formula": "Ag3Sn2Ge3P6", "space_group": "I-43m", "property": "Seebeck coefficient against doping and temperature", "of": {"carriers": "electrons"}, "method": {"name": "Boltzmann equation at a constant relaxation time, on HSE06's bands with spin–orbit coupling, as our own script fitted them to its levels and r²SCAN's", "program": "The DFT code and BoltzTraP2 26.3.1", "known_error": "In our tests on 16 doped crystals with gaps under 1 eV in r²SCAN, it missed 66 measured coefficients by 20 μV/K in the median, and nine in ten by under 70."}, "notes": ["BoltzTraP2 interpolated the bands from 150 k-points that symmetry leaves distinct, and misses further points near the edges by about 2 meV.", "The undoped values hang on the gap, and the coefficient above all on the assumption that electrons and holes have the same relaxation time. At 300 K they hold only for a perfect crystal, since a real one's defects can outnumber so few carriers. At 300 K the coefficient can be tens of μV/K off, since the sums count no state over 18 kT from the Fermi level.", "Each mass is that of one parabolic band with as many electrons and the same conductivity or Seebeck coefficient. Those are of the electrons alone, and count the undoped crystal's own among them.", "While one sign of carrier conducts, the coefficient depends on how the relaxation time changes with energy, and not on its length. The second set of values has scattering in proportion to the density of states, which in doped crystals missed measurements by more, nearly always falling short, and sometimes had the wrong sign.", "The highest power factor is sought among the dopings of 10¹⁷ to 10²¹ per cm³ that give the coefficient the carriers' own sign, and leave the Fermi level within 0.5 eV of the gap.", "Doping only moves the Fermi level in the static crystal's bands, which is crude at 10²¹ per cm³. Phonon drag and polarons are left out, and whether the crystal can be so doped or so heated isn't calculated."], "caution": "Some of these results are doubtful; see the notes after them.", "values": {"net_doping_per_cm3": [1e+18, 1e+19, 1e+20, 1e+21], "seebeck_coefficient_microvolt_per_K": {"300 K": [-452, -260, -101, -39], "600 K": [-275, -350, -182, -70], "900 K": [-99, -200, -234, -94]}, "seebeck_coefficient_with_scattering_by_density_of_states_microvolt_per_K": {"300 K": [-387, -196, -43, -7], "600 K": [-358, -282, -105, -18], "900 K": [-175, -217, -154, -30]}, "conductivity_over_relaxation_time_1e18_per_ohm_m_s": {"300 K": [0.12, 1.1, 9.4, 49], "600 K": [0.21, 0.88, 7.6, 47], "900 K": [1.2, 1.5, 6.3, 42]}, "undoped_seebeck_coefficient_microvolt_per_K": {"300 K": -340, "600 K": -145, "900 K": -85}, "undoped_seebeck_coefficient_with_scattering_by_density_of_states_microvolt_per_K": {"300 K": -748, "600 K": -326, "900 K": -168}, "undoped_conductivity_over_relaxation_time_1e18_per_ohm_m_s": {"300 K": 0.00078, "600 K": 0.18, "900 K": 1.2}, "undoped_carriers_of_each_sign_per_cm3": {"300 K": 4700000000000000.0, "600 K": 1.3e+18, "900 K": 1.1e+19}, "fermi_level_above_the_conduction_band_bottom_eV": {"300 K": [-0.07, -0.01, 0.09, 0.29], "600 K": [-0.18, -0.09, 0.05, 0.28], "900 K": [-0.19, -0.16, -0.01, 0.26]}, "conductivity_mass_in_electron_masses": {"300 K": [0.24, 0.25, 0.3, 0.57], "600 K": [0.32, 0.33, 0.37, 0.61], "900 K": [0.42, 0.42, 0.45, 0.66]}, "seebeck_mass_in_electron_masses": {"300 K": [0.73, 0.73, 0.78, 1.3], "600 K": [0.83, 0.83, 0.88, 1.2], "900 K": [0.94, 0.94, 0.98, 1.1]}, "highest_power_factor_over_relaxation_time_1e10_W_per_m_K2_s": {"300 K": 10, "600 K": 26, "900 K": 45}, "doping_at_that_power_factor_per_cm3": {"300 K": 5e+19, "600 K": 2e+20, "900 K": 4e+20}, "seebeck_coefficient_at_that_power_factor_microvolt_per_K": {"300 K": -144, "600 K": -135, "900 K": -144}, "gap_of_these_bands_eV": 0.49}, "structure": {"cell": {"a": 10.541}, "sites": [["Ag", "12e", 0.1941, 0, 0], ["Sn", "8c", 0.2064, 0.2064, 0.2064], ["Ge", "12d", 0.25, 0.5, 0], ["P", "24g", 0.1253, 0.1253, 0.6341]], "relaxed_in": "r²SCAN", "starting_structure": "a measured one from the Crystallography Open Database"}, "ground_state": {"method": "r²SCAN", "program": "dft", "energy_above_hull_meV_per_atom": 0, "magnetic_order": "none"}, "notes_on_the_results": {"notes": ["The bands are r²SCAN's, corrected by a fit to HSE06's own levels at 33 k-points. Near the edges the fit misses a point that is left out of it by about 2 meV, on average.", "The bands have a gap of 0.49 eV, against a gap of 0.32 eV in r²SCAN with spin–orbit coupling.", "Within 0.3 eV of their bottom, the conduction bands have minima at a point near k = (0.71, 0, 0) (6 valleys) and at N (6 valleys, 0.30 eV higher). Here k is in the reciprocal axes of the conventional cell. Valleys with a barrier of under 15 meV between them count as one.", "The undoped crystal's own electrons and holes change the coefficient by 10 μV/K or more up to 10¹⁹ per cm³ at 600 K and up to 10¹⁹ at 900 K, and the second set's often at heavier doping and lower temperature too. Those values hang on the gap, and on giving electrons and holes the same relaxation time.", "The remaining notes are on the crystal's structure and ground state.", "The ground state's band edges weren't searched for again with spin–orbit coupling, so its gap with that may be too wide.", "In r²SCAN, a gap as narrow as this crystal's is often half the real one, or less."]}, "run_times": {"this_property": ["r²SCAN+SOC single point with band energies, 8 runs (28 atoms, 32 k-points): from 31 s (bands at 3 k-points) to 4.3 min (bands at 45 k-points) on 16 vCPUs, summing to 13 min.", "Gaussian-process model of a hybrid's correction to the bands, 3 runs: 1 to 2 s each on 4 vCPUs, summing to 5 s.", "HSE06+SOC single point with band energies, 5 runs (28 atoms, 2×2×2 k-mesh, bands at 6 k-points, light settings): 3.3 to 4.0 min each on 32 vCPUs (AMD EPYC), summing to 19 min.", "BoltzTraP2, band interpolation and Boltzmann transport (28 atoms, 16 bands, 150 irreducible k-points): 5 s on 4 vCPUs (Intel Xeon).", "BoltzTraP2, band interpolation and search for valleys (28 atoms, 16 bands, 150 irreducible k-points): 3 s on 4 vCPUs (Intel Xeon).", "Together these used 14 vCPU-hours."]}}